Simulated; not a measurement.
{"material": "amorphous SiO₂/largely crystalline HfO₂ with an oxide layer of 50% Ga and 50% Zr", "family": "dipole layers between amorphous silica and largely crystalline hafnia", "design": {"dopant": "Zr", "codopant": "Ga", "share": 50}, "added_cations_1e14_per_cm2": {"Ga": 3.63, "Zr": 3.63}, "method": "Learned potentials made this structure. NEP89 quenched the two films, and PET-MAD relaxed them, and then, with every mass set to 25 u, melted the middle of the stack at 5000 K, held it at 3200 K for 4.5 ps, cooled it to 1400 K in 9 ps and then to 100 K, and relaxed it. r²SCAN at 500 eV (PAW, Γ point, dipole correction) then relaxed it for up to 12 steps, towards 0.12 eV/Å. Atoms tagged 0 stayed where the potentials put them, and those tagged 2 moved as one body. The undoped stacks' and crystalline oxides' values were calculated beforehand in the DFT code, with the same PAW files. A threshold shift is the vacuum step of a blank, which is the same stack with a layer of HfO₂, less this stack's.", "check_against_measurements": "This method missed its check: for six elements, differences between mean shifts were 0.32 V off, where 0.25 was allowed and predicting no change gives 0.44. That supports a large change's direction, and not its size. The other quantities are unchecked. No measured shift was compared for Ga. No measured shift was compared for Zr.", "limits": "There is no silicon channel, gate metal or fixed charge, and the layer was put at the interface by hand. The potentials have no explicit long-range electrostatics. PET-MAD's energies favour large dipoles more than r²SCAN's do, so it probably exaggerates differences between layers. The slab's free faces can set its gap. The melt's height is fixed by an assumed volume for each oxide, which the added thickness mostly repeats.", "note": "This is one small glass. Its step scatters from glass to glass by 0.6 to 1.2 V, depending on the layer, so only the mean of many is a prediction. A state's shares are as the DFT code divides it among the atoms, and another division would give other shares.", "zero_of_the_shifts": "The blank only adds HfO₂ to HfO₂, which should shift nothing, yet its vacuum step lies 0.26 ± 0.05 V from that of the stack with no layer, for an unknown cause. So the zero of these shifts is unsure by about that much, and those from the blank were mostly more negative than the measured ones.", "threshold_shift_of_all_cells_V": {"mean": 0.006, "standard_error": 0.062, "cells": 125, "mean_from_the_stack_with_no_layer": 0.278}, "r2SCAN": {"vacuum_step_hafnia_less_silica_eV": -2.371, "slab_gap_eV": 3.818, "highest_filled_state_shares": {"O": 0.95, "Si": 0.02, "Hf": 0.01, "Zr": 0.01, "Ga": 0.01}, "lowest_empty_state_shares": {"O": 0.54, "Si": 0.0, "Hf": 0.15, "Zr": 0.05, "Ga": 0.25}, "threshold_shift_V": 1.403, "largest_force_left_eV_per_angstrom": 0.083, "dopants": {"Ga": {"effective_coordination_number": 4.13, "oxygen_bond_angstrom": 1.887, "share_of_its_oxygens_on_Si": 0.29, "share_of_its_oxygens_on_Hf": 0.71}, "Zr": {"effective_coordination_number": 5.42, "oxygen_bond_angstrom": 2.096, "share_of_its_oxygens_on_Si": 0.37, "share_of_its_oxygens_on_Hf": 0.53}}, "Si_O_Si_bridges": 44, "oxygens_on_one_Si": 9, "O_O_bonds": 0}, "structure_from_the_learned_potentials": {"cell_angstrom": [10.5, 10.5, 29.0], "elements": "O O O Si O O Si O O Si Si Si O O Si Si O Si O Si O Si Si Si O O Si O Si O O O Si Si O O Si O O Si O O Si O O O O O O O O O O Si O Si Si O O Si O O O O O O O O Si O O O O Hf Hf O O O O O O O O Hf Hf O O Hf O O O Hf O O O O Hf Hf O O O O Hf O Hf O O O Hf O Hf Hf O O O O O Hf Hf Hf O O O Hf Hf O O Hf O Hf O O O Hf O Hf O O O O Hf O Hf O O Zr O Ga O O O O Ga Ga Zr Ga O O O O Zr O Zr O O O", "tags": "0110111100111100010000100000110111010111101111010000110011100111100010102121122122212112121111111122221112222122121112211221221112222211211222111111111111111111111111", "positions_angstrom": [[9.99, 1.163, 5.499], [6.875, 1.327, 11.034], [2.614, 4.015, 18.064], [6.334, 0.602, 7.288], [10.208, 8.403, 9.444], [7.479, 6.753, 12.851], [7.044, 2.856, 11.463], [3.036, 0.393, 11.873], [8.33, 4.993, 7.991], [7.31, 4.896, 9.255], [0.118, 1.667, 9.419], [4.46, 8.655, 10.01], [8.049, 9.446, 10.889], [10.368, 2.929, 10.407], [10.016, 8.405, 7.879], [2.273, 7.023, 7.109], [2.165, 5.665, 6.211], [8.506, 6.502, 11.594], [5.89, 4.426, 8.575], [10.462, 2.546, 6.288], [2.137, 4.033, 8.28], [7.879, 7.685, 6.065], [4.164, 4.178, 11.769], [8.198, 4.75, 6.374], [9.816, 9.944, 7.378], [5.176, 10.099, 6.736], [4.969, 8.501, 6.958], [7.59, 0.715, 6.27], [8.174, 2.611, 14.439], [7.579, 6.22, 10.222], [8.616, 7.689, 7.503], [5.648, 3.597, 11.73], [0.153, 4.134, 11.462], [9.696, 9.398, 10.631], [2.608, 6.528, 8.634], [7.703, 3.632, 10.211], [9.007, 10.452, 6.053], [3.225, 2.999, 12.35], [3.718, 4.666, 10.296], [6.895, 10.413, 10.277], [5.451, 9.774, 10.61], [3.49, 7.952, 6.514], [3.954, 7.048, 12.475], [9.41, 5.157, 11.722], [9.647, 0.458, 9.901], [4.624, 1.3, 13.831], [8.546, 9.016, 5.302], [0.562, 3.466, 12.88], [6.987, 0.029, 8.654], [0.841, 7.789, 7.158], [8.214, 6.169, 5.532], [1.482, 3.083, 5.927], [4.134, 5.46, 12.763], [3.262, 1.526, 12.998], [6.249, 7.796, 6.22], [5.566, 3.624, 7.176], [2.391, 5.112, 9.48], [9.593, 7.793, 11.744], [1.61, 1.024, 9.704], [2.477, 4.132, 6.695], [10.492, 2.224, 7.87], [7.838, 2.883, 12.878], [4.557, 7.398, 11.024], [2.939, 9.238, 9.929], [4.783, 7.81, 13.698], [5.664, 2.043, 7.489], [4.088, 3.887, 6.548], [4.992, 8.235, 8.547], [2.047, 10.339, 10.722], [6.736, 4.058, 6.128], [1.24, 5.082, 10.634], [9.41, 3.754, 5.944], [3.495, 0.505, 21.685], [8.885, 0.353, 19.55], [2.082, 5.762, 22.169], [6.898, 9.7, 14.987], [4.808, 9.22, 19.153], [8.703, 2.264, 23.649], [8.705, 9.259, 23.65], [5.718, 3.946, 18.086], [0.967, 0.513, 21.884], [6.218, 4.014, 21.884], [0.645, 9.263, 23.696], [6.397, 5.878, 17.507], [9.999, 0.512, 23.276], [2.107, 8.358, 15.068], [2.372, 9.344, 20.071], [2.083, 9.262, 22.17], [8.328, 5.138, 17.732], [8.704, 5.764, 23.652], [2.258, 7.544, 18.188], [8.798, 4.29, 19.516], [0.038, 3.682, 18.756], [0.12, 0.876, 18.903], [7.488, 5.79, 20.095], [7.185, 7.656, 18.131], [3.664, 7.539, 19.591], [3.942, 4.134, 19.481], [8.746, 7.507, 21.692], [3.453, 9.26, 23.643], [8.747, 0.508, 21.693], [0.645, 2.263, 23.697], [0.914, 9.175, 18.547], [0.991, 2.026, 16.14], [1.001, 5.76, 18.443], [6.219, 0.515, 21.884], [3.494, 4.009, 21.686], [0.966, 4.012, 21.881], [4.747, 7.512, 23.271], [0.525, 5.339, 16.617], [7.335, 9.263, 22.177], [2.081, 2.263, 22.169], [4.86, 2.174, 19.737], [5.893, 2.262, 23.698], [4.82, 6.034, 19.007], [10.066, 5.839, 19.932], [10.423, 6.41, 14.125], [4.746, 0.511, 23.27], [9.999, 4.012, 23.275], [9.384, 5.712, 15.651], [2.363, 2.149, 19.978], [0.968, 7.512, 21.883], [6.22, 7.514, 21.886], [1.333, 2.328, 18.103], [4.747, 4.012, 23.27], [5.893, 5.762, 23.698], [2.477, 5.722, 20.062], [5.626, 0.65, 15.408], [8.195, 10.255, 17.687], [7.333, 2.263, 22.176], [3.452, 2.26, 23.64], [3.454, 5.764, 23.641], [0.646, 5.761, 23.696], [9.999, 7.511, 23.275], [5.728, 0.71, 17.592], [8.765, 7.455, 19.535], [3.496, 7.508, 21.685], [6.899, 2.229, 15.351], [9.985, 9.144, 19.951], [8.744, 4.011, 21.693], [7.334, 5.763, 22.178], [5.893, 9.264, 23.697], [3.652, 0.511, 19.522], [7.807, 2.268, 19.624], [5.226, 7.266, 16.248], [1.843, 10.389, 15.571], [1.984, 1.306, 14.016], [3.882, 8.138, 15.367], [9.248, 1.352, 14.567], [8.66, 7.882, 15.433], [0.692, 9.673, 11.458], [7.462, 9.342, 20.054], [6.522, 9.415, 18.358], [0.392, 2.502, 14.417], [9.05, 9.843, 15.625], [6.245, 2.248, 18.504], [0.27, 9.833, 16.768], [3.934, 10.003, 15.742], [0.111, 9.676, 14.307], [9.18, 3.797, 14.969], [6.791, 7.46, 14.571], [2.418, 7.486, 12.509], [0.674, 7.973, 13.293], [7.166, 5.765, 15.574], [10.244, 7.491, 18.111], [2.478, 0.404, 17.855]]}, "structure_after_r2SCAN": {"cell_angstrom": [10.5, 10.5, 29.0], "elements": "O O O Si O O Si O O Si Si Si O O Si Si O Si O Si O Si Si Si O O Si O Si O O O Si Si O O Si O O Si O O Si O O O O O O O O O O Si O Si Si O O Si O O O O O O O O Si O O O O Hf Hf O O O O O O O O Hf Hf O O Hf O O O Hf O O O O Hf Hf O O O O Hf O Hf O O O Hf O Hf Hf O O O O O Hf Hf Hf O O O Hf Hf O O Hf O Hf O O O Hf O Hf O O O O Hf O Hf O O Zr O Ga O O O O Ga Ga Zr Ga O O O O Zr O Zr O O O", "tags": "0110111100111100010000100000110111010111101111010000110011100111100010102121122122212112121111111122221112222122121112211221221112222211211222111111111111111111111111", "positions_angstrom": [[9.99, 1.163, 5.499], [6.781, 1.349, 11.023], [2.506, 4.238, 17.792], [6.334, 0.602, 7.288], [10.202, 8.43, 9.438], [7.405, 6.832, 12.739], [6.968, 2.883, 11.415], [3.026, 0.378, 11.818], [8.33, 4.993, 7.991], [7.31, 4.896, 9.255], [0.111, 1.696, 9.411], [4.434, 8.654, 9.985], [8.022, 9.514, 10.886], [10.36, 2.959, 10.394], [10.016, 8.405, 7.879], [2.273, 7.023, 7.109], [2.165, 5.665, 6.211], [8.453, 6.57, 11.51], [5.89, 4.426, 8.575], [10.462, 2.546, 6.288], [2.137, 4.033, 8.28], [7.879, 7.685, 6.065], [4.11, 4.224, 11.689], [8.198, 4.75, 6.374], [9.816, 9.944, 7.378], [5.176, 10.099, 6.736], [4.969, 8.501, 6.958], [7.59, 0.715, 6.27], [8.053, 2.73, 14.385], [7.52, 6.259, 10.164], [8.616, 7.689, 7.503], [5.584, 3.64, 11.671], [0.11, 4.225, 11.378], [9.661, 9.44, 10.596], [2.608, 6.528, 8.634], [7.701, 3.635, 10.201], [9.007, 10.452, 6.053], [3.103, 3.038, 12.116], [3.722, 4.755, 10.232], [6.845, 10.436, 10.266], [5.418, 9.766, 10.612], [3.49, 7.952, 6.514], [3.846, 7.04, 12.392], [9.358, 5.234, 11.613], [9.633, 0.497, 9.894], [4.541, 1.505, 13.689], [8.546, 9.016, 5.302], [0.526, 3.664, 12.83], [6.987, 0.029, 8.654], [0.841, 7.789, 7.158], [8.214, 6.169, 5.532], [1.482, 3.083, 5.927], [4.052, 5.466, 12.736], [3.174, 1.611, 12.842], [6.249, 7.796, 6.22], [5.566, 3.624, 7.176], [2.374, 5.133, 9.445], [9.529, 7.857, 11.671], [1.601, 1.044, 9.678], [2.477, 4.132, 6.695], [10.492, 2.224, 7.87], [7.742, 2.965, 12.828], [4.508, 7.382, 10.972], [2.916, 9.238, 9.872], [4.637, 7.88, 13.582], [5.664, 2.043, 7.489], [4.088, 3.887, 6.548], [4.992, 8.235, 8.547], [2.032, 10.338, 10.663], [6.736, 4.058, 6.128], [1.208, 5.144, 10.569], [9.41, 3.754, 5.944], [3.346, 0.761, 21.397], [8.742, 0.611, 19.264], [1.934, 6.018, 21.882], [6.758, 9.846, 14.786], [4.676, 9.428, 18.915], [8.554, 2.519, 23.361], [8.556, 9.515, 23.363], [5.574, 4.179, 17.821], [0.818, 0.768, 21.596], [6.07, 4.269, 21.597], [0.496, 9.519, 23.408], [6.253, 6.109, 17.31], [9.85, 0.767, 22.989], [1.979, 8.518, 14.901], [2.244, 9.592, 19.799], [1.934, 9.518, 21.882], [8.221, 5.405, 17.498], [8.555, 6.019, 23.364], [2.135, 7.798, 17.898], [8.67, 4.525, 19.247], [-0.087, 3.912, 18.54], [-0.003, 1.112, 18.67], [7.337, 6.033, 19.809], [7.072, 7.902, 17.881], [3.517, 7.774, 19.31], [3.807, 4.362, 19.214], [8.598, 7.762, 21.404], [3.304, 9.516, 23.355], [8.598, 0.763, 21.406], [0.496, 2.519, 23.41], [0.775, 9.426, 18.31], [0.892, 2.209, 15.937], [0.864, 6.014, 18.183], [6.07, 0.77, 21.596], [3.345, 4.265, 21.399], [0.817, 4.268, 21.594], [4.598, 7.768, 22.984], [0.383, 5.503, 16.4], [7.186, 9.519, 21.889], [1.932, 2.519, 21.881], [4.736, 2.424, 19.474], [5.744, 2.518, 23.41], [4.679, 6.26, 18.786], [9.923, 6.082, 19.672], [10.309, 6.507, 13.948], [4.597, 0.767, 22.982], [9.85, 4.267, 22.988], [9.23, 5.88, 15.45], [2.245, 2.391, 19.708], [0.819, 7.767, 21.596], [6.071, 7.769, 21.598], [1.204, 2.574, 17.87], [4.598, 4.268, 22.983], [5.744, 6.017, 23.411], [2.326, 5.969, 19.783], [5.501, 0.785, 15.234], [8.043, 10.481, 17.431], [7.184, 2.519, 21.888], [3.303, 2.516, 23.352], [3.305, 6.019, 23.353], [0.498, 6.017, 23.408], [9.85, 7.767, 22.988], [5.523, 0.898, 17.407], [8.643, 7.695, 19.26], [3.347, 7.764, 21.397], [6.794, 2.363, 15.324], [9.827, 9.394, 19.682], [8.595, 4.266, 21.406], [7.185, 6.019, 21.89], [5.744, 9.52, 23.41], [3.549, 0.747, 19.235], [7.664, 2.514, 19.324], [5.096, 7.466, 16.123], [1.717, 10.563, 15.366], [1.874, 1.424, 13.829], [3.744, 8.287, 15.221], [9.132, 1.479, 14.469], [8.528, 8.021, 15.228], [0.68, 9.69, 11.411], [7.315, 9.604, 19.79], [6.381, 9.631, 18.114], [0.255, 2.671, 14.278], [8.918, 9.988, 15.399], [6.102, 2.484, 18.21], [0.126, 10.07, 16.553], [3.812, 10.153, 15.535], [-0.012, 9.803, 14.125], [9.052, 3.921, 14.881], [6.653, 7.609, 14.384], [2.31, 7.451, 12.39], [0.607, 8.068, 13.169], [6.998, 5.921, 15.381], [10.126, 7.732, 17.854], [2.357, 0.638, 17.598]]}, "run_times": ["melt and quench of 2 cells with the learned potential PET-MAD, 64 runs (166 atoms): 2,154 to 4,766 s each on 4 vCPUs (AMD EPYC, Intel Xeon).", "r²SCAN relaxation, 128 runs (166 atoms): 99 to 749 s each on 16 vCPUs (AMD EPYC, Intel Xeon).", "HSE06 single point, 4 runs (166 atoms): 464 to 892 s each on 16 vCPUs (AMD EPYC, Intel Xeon)."]}